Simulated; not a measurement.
{"formula": "Ca2PtIn8", "space_group": "P4/mmm", "property": "Bader charges", "method": {"name": "r²SCAN, with Bader's analysis of the density", "program": "our DFT code", "known_error": "In our tests on over 100 crystals, our DFT code's and VASP's mean charges of an element differed by 0.01 e in the median, and by about 0.3 e at most, in perchlorates, where our DFT code's match a calculation with all the electrons."}, "notes": ["Sites are numbered by element in the order of the structure's list, and are given only where an element's atoms differ by 0.05 e or more.", "A Bader charge is not an oxidation state: in a salt it's usually smaller, and in an alloy it also counts how the atoms share the space.", "Our own script averages the atoms' charges, and gives any maximum of the density on a bond between two like atoms of a non-metal or metalloid to those atoms.", "Electrons between the atoms, as in an electride, count as an atom's unless the density has a maximum there.", "The values leave out spin–orbit coupling."], "values": {"mean_charges_e": {"Ca": 1.29, "Pt": -1.35, "In": -0.15}, "charges_of_unlike_sites_e": {"In1": -0.4, "In2": -0.46, "In3": 0.12}, "mean_basin_volumes_Å3": {"Ca": 14.3, "Pt": 25.6, "In": 26.8}}, "structure": {"cell": {"a": 4.71, "c": 12.095}, "sites": [["Ca", "2g", 0, 0, 0.3083], ["Pt", "1a", 0, 0, 0], ["In", "2e", 0, 0.5, 0.5], ["In", "2h", 0.5, 0.5, 0.3029], ["In", "4i", 0, 0.5, 0.1249]], "relaxed_in": "r²SCAN", "starting_structure": "a calculated one from the Alexandria database"}, "ground_state": {"method": "r²SCAN", "program": "our DFT code", "energy_above_hull_meV_per_atom": 20, "magnetic_order": "none"}, "run_times": {"this_property": ["Our DFT code, r²SCAN single point with Bader charges (11 atoms, 324 k-points): 22 s on 4 vCPUs (AMD EPYC)."]}}